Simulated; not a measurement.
{"formula": "EuTaO4", "space_group": "C2/c", "property": "electric field gradients and quadrupole couplings", "method": {"name": "r²SCAN", "program": "dft", "known_error": "In our tests on 74 crystals, none a known magnet or with a U, 83 quadrupole couplings lay typically 10% from the measured ones, but small ones can be far off, and in four salts with nearly degenerate d orbitals Fe's Mössbauer splittings were mostly 1.6 to 3 times too large."}, "notes": ["The gradients are for atoms at rest. Vzz is the tensor's principal value of largest size. A coupling is the size of eQVzz/h, for the isotope's tabulated quadrupole moment Q (Stone, IAEA, INDC(NDS)-0833, 2021). A site's number counts its element's sites in the structure's order.", "Spin–orbit coupling is left out, which can move the gradients at and beside Eu and Ta. In our tests it moved some heavy elements' by next to nothing, and Bi's in Bi₂Se₃ by over half.", "The gradients are those of the magnetic state, whose order, uneven filling of the orbitals or slight distortion can give a site a gradient or an asymmetry that the structure's symmetry forbids. Where it makes a site's atoms differ, the largest is given. An NQR line leaves out the hyperfine field of that order, which would split it.", "The remaining notes are on the crystal's structure and ground state.", "r²SCAN puts Eu's filled 4f levels too high, which narrows the gap of a compound of divalent Eu or closes it, and its volume can be 5% too small. It also binds trivalent Eu too weakly, by about 0.6 eV for each Eu atom beyond its usual error, in our test against measurement.", "Beside the open 4f shell of trivalent Ce, Eu or Yb, the gap in r²SCAN usually opens at the 4f levels, and was 4 to 8 times too narrow in our tests on five oxides.", "r²SCAN can choose the wrong magnetic order, or give one to a crystal that really has none."], "caution": "Some of these results are doubtful; see the notes after them.", "structure": {"cell": {"a": 7.081, "b": 11.075, "c": 5.104, "beta": 130.32}, "sites": [["Eu", "4e", 0, 0.131, 0.25], ["Ta", "4e", 0, 0.6011, 0.25], ["O", "8f", 0.1551, 0.2904, 0.6639], ["O", "8f", 0.2373, 0.4695, 0.2049]], "relaxed_in": "r²SCAN", "starting_structure": "a calculated one from the Materials Project"}, "values": {"sites": {"Eu": {"Vzz_1e21_V_per_m2": null}, "Ta": {"Vzz_1e21_V_per_m2": -23.4, "asymmetry": 0.09, "isotope": "181Ta", "quadrupole_coupling_size_MHz": 1795, "highest_NQR_line_MHz": 384}, "O1": {"Vzz_1e21_V_per_m2": -1.44, "asymmetry": 0.53, "Vzz_axis": "at 76° to its shortest bond (to Ta)", "isotope": "17O", "quadrupole_coupling_size_MHz": 0.889, "highest_NQR_line_MHz": 0.254}, "O2": {"Vzz_1e21_V_per_m2": -2.13, "asymmetry": 0.44, "Vzz_axis": "at 90° to its shortest bond (to Ta)", "isotope": "17O", "quadrupole_coupling_size_MHz": 1.32, "highest_NQR_line_MHz": 0.382}}}, "ground_state": {"method": "r²SCAN", "program": "dft", "energy_above_hull_meV_per_atom": 0, "magnetic_order": "ferromagnetic", "kind_of_order_is_decided_in_this_method": false}, "notes_on_the_results": {"notes": ["In 10²¹ V/m², Vzz comes out as +7.39 (asymmetry 0.90) at Eu. That isn't given as a value, since the f shell isn't half full, and this calculation can't be relied on for which of its orbitals are filled.", "By Löwdin's projections, O1's p orbital along the axis of Vzz holds 1.66 electrons, and the two across it 1.61 each on average; O2's p orbital along the axis of Vzz holds 1.69 electrons, and the two across it 1.64 each on average. These counts move charge from anions to cations, so they compare only between sites with like neighbours, and to about 0.03 electron. In our tests an imbalance of under 0.2 electron followed the gradient poorly.", "Where the asymmetry is near 1, Vzz's sign and axis say little.", "The remaining notes are on the crystal's structure and ground state.", "Its Eu has a moment of about 6 μB, which marks it as trivalent, or nearly so. The real trivalent ion has no moment in its ground state, since its orbital moment, which is left out here, cancels its spin. r²SCAN also puts its one empty majority-spin 4f level at or just above the Fermi level, which closes any real gap or makes it far too narrow.", "The magnetic order is undecided, since the lowest states are too close to rank with confidence.", "The gap depends on the order: in r²SCAN and on the same k-points, another state, with opposed spins and no net moment, has a gap that is 0.23 eV wider."]}, "run_times": {"this_property": ["r²SCAN single point with electric field gradients (12 atoms, 288 k-points, spin-polarised): 35 s on 16 vCPUs (AMD EPYC).", "r²SCAN single point (12 atoms, 288 k-points, spin-polarised): 37 s on 16 vCPUs (AMD EPYC).", "Together these used 19 vCPU-minutes."]}}